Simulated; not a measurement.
{"formula": "NiIr2", "space_group": "P-3m1", "property": "magnetic moments under pressure", "method": {"name": "r²SCAN, from cells of slightly less and more volume with the shape and atoms relaxed, at 0 K", "program": "dft", "known_error": "In our tests of r²SCAN on three strongly magnetic metals, the net moment's fall with pressure was within 12% of the measured one in two of them, but three times too small in YFe₂, and in 29 crystals whose d ln m/d ln V was 1 or more, another meta-GGA found no magnetic order in half, and typically differed by a factor of two in the rest."}, "notes": ["The values leave out spin–orbit coupling.", "The remaining notes are on the crystal's structure and ground state.", "r²SCAN can give a metal moments that are too large, or that the real one lacks, and can choose the wrong order."], "caution": "The crystal's structure or ground state is in some doubt; see the notes after the results.", "structure": {"cell": {"a": 2.68, "c": 6.362}, "sites": [["Ni", "1a", 0, 0, 0], ["Ir", "2d", "1/3", "2/3", 0.3243]], "relaxed_in": "r²SCAN", "starting_structure": "a calculated one from the Alexandria database"}, "values": {"log_moment_slope_with_log_volume": 4.61, "hydrostatic_bulk_modulus_GPa": 309}, "ground_state": {"method": "r²SCAN", "program": "dft", "energy_above_hull_meV_per_atom": 43, "magnetic_order": "antiferromagnetic", "kind_of_order_is_decided_in_this_method": false}, "notes_on_the_results": {"notes": ["With 2% less and more volume (steps of 0.02 in ln V), and the shape and atoms relaxed, in the same magnetic order, the pressure changes by +6.49 and −5.87 GPa, which is a bulk modulus of 309 GPa. Each 1% of volume changes a by 0.31% and c by 0.38%.", "The integral of the spin density's size, which is 0.32 μB per atom, changes by −9.74% when squeezed and by +8.71% when stretched, so d ln m/d ln V is 4.61.", "The remaining notes are on the crystal's structure and ground state.", "Another structure of this formula, one from Alexandria in space group Immm, lies 36 meV per atom below the crystal.", "The magnetic order is undecided, since the lowest states are too close to rank with confidence."]}, "run_times": {"this_property": ["r²SCAN relaxation in a fixed cell, 5 runs (6 atoms, 1,296 k-points, spin-polarised): from 14 s (1 step) to 20 s (3 steps) on 16 vCPUs (AMD EPYC), summing to 86 s."]}}